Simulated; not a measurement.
{"formula": "C12H24Br2CaN6O7", "space_group": "C2", "property": "spin–orbit splittings at the band edges", "method": {"name": "r²SCAN with spin–orbit coupling", "program": "dft", "known_error": "In our tests on 11 semiconductors with no atom heavier than tellurium, r²SCAN's split-off energies were typically 5% under the measured ones (in Carrier and Wei, arXiv:cond-mat/0403409), while its gaps are usually too narrow, and its spin splittings have had only one test against measurement (Sakano et al., arXiv:1205.3005)."}, "notes": ["The bands, and so the gap, were made self-consistent with spin–orbit coupling, with no atom moved.", "Coordinates of k are in the reciprocal axes of the conventional cell.", "The remaining notes are on the crystal's structure and ground state.", "The gap in r²SCAN+rVV10 is typically 20 to 30% too narrow, by our tests."], "values": {"r²SCAN_gap_without_the_coupling_eV": 4.9, "r²SCAN_gap_with_the_coupling_eV": 4.9, "valence_top_at": "near k = (0, 0.5, 0.08)", "conduction_bottom_at": "near k = (0.17, 0, −0.08)", "valence_spin_splitting_meV": 0, "valence_spin_splitting_coefficient_α_eV_Å": "under 0.05", "conduction_spin_splitting_meV": 1, "conduction_spin_splitting_coefficient_α_eV_Å": "under 0.05"}, "structure": {"cell": {"a": 20.806, "b": 5.025, "c": 10.994, "beta": 116.54}, "sites": [["Ca", "2a", 0, 0.0146, 0], ["C", "4c", 0.0744, 0.5194, 0.9181], ["C", "4c", 0.099, 0.39, 0.8201], ["C", "4c", 0.1791, 0.325, 0.8983], ["C", "4c", 0.2107, 0.2025, 0.8143], ["C", "4c", 0.2244, 0.9172, 0.6811], ["C", "4c", 0.2305, 0.7824, 0.2018], ["O", "2b", 0, 0.9662, 0.5], ["O", "4c", 0.0603, 0.7636, 0.9036], ["O", "4c", 0.0727, 0.3703, 0.008], ["O", "4c", 0.0903, 0.9436, 0.226], ["N", "4c", 0.0858, 0.5706, 0.7049], ["N", "4c", 0.1832, 0.9729, 0.7408], ["N", "4c", 0.2229, 0.5986, 0.2864], ["H", "4c", 0.0331, 0.0832, 0.4856], ["H", "4c", 0.0341, 0.6406, 0.6613], ["H", "4c", 0.0685, 0.2072, 0.7794], ["H", "4c", 0.0791, 0.7987, 0.2724], ["H", "4c", 0.0991, 0.0962, 0.2868], ["H", "4c", 0.0934, 0.4761, 0.6292], ["H", "4c", 0.1207, 0.7386, 0.7316], ["H", "4c", 0.1839, 0.1915, 0.9805], ["H", "4c", 0.1832, 0.5956, 0.316], ["H", "4c", 0.1934, 0.9454, 0.1607], ["H", "4c", 0.2083, 0.5067, 0.9456], ["H", "4c", 0.2173, 0.7507, 0.6142], ["Br", "4c", 0.0981, 0.4331, 0.4187]], "relaxed_in": "r²SCAN+rVV10", "starting_structure": "a measured one from the Crystallography Open Database"}, "ground_state": {"method": "r²SCAN+rVV10", "program": "dft", "energy_above_hull_meV_per_atom": 126, "magnetic_order": "none"}, "notes_on_the_results": {"notes": ["Without the coupling, the conduction edge at Γ has three levels within 121 meV. With it, the second pair of levels there lies 91 meV higher than the first, and the third 121 meV higher. The closest fit to one threefold level has a split-off energy of 3.3 meV. That doesn't count as a value, since unrelated levels can fit so small an energy by chance.", "Without the coupling, the valence edge isn't a threefold level that lies clear of the other bands, so it gets no split-off energy.", "Spins at the valence edge: the band's two branches lie within 1 meV of each other. Near the zone-boundary point k = (0.5, 0.5, 0) they have no splitting that is linear in k, or one with a coefficient under 0.05 eV Å.", "Spins at the conduction edge: the band's two branches lie within 1 meV of each other. Near Γ they have no splitting that is linear in k, or one with a coefficient under 0.05 eV Å. The fit gives about 0.007, which is too small to be resolved here."]}, "run_times": {"this_property": ["r²SCAN single point, 2 runs (52 atoms): 8 s (20 k-points) and 26 s (80 k-points) on 16 vCPUs (AMD EPYC).", "r²SCAN single point with band energies, 3 runs (52 atoms, 20 k-points): from 21 s (bands at 28 k-points) to 31 s (bands at 61 k-points) on 16 vCPUs (AMD EPYC), summing to 75 s.", "r²SCAN+SOC single point with band energies (52 atoms, 20 k-points, with a search for the band edges over many further k-points): 87 s on 16 vCPUs (AMD EPYC).", "Together these used 52 vCPU-minutes."]}}